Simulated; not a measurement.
{"material": "amorphous SiO₂/largely crystalline HfO₂ with an oxide layer of Po, at 10.9×10¹⁴ cations/cm²", "family": "thinner and thicker dipole layers between amorphous silica and largely crystalline hafnia", "design": {"dopant": "Po", "codopant": null, "share": 50, "cations": 12}, "added_cations_1e14_per_cm2": {"Po": 10.88}, "method": "Learned potentials made this structure. NEP89 quenched the two films, and PET-MAD relaxed them, and then, with every mass set to 25 u, melted the middle of the stack at 5000 K, held it at 3200 K for 4.5 ps, cooled it to 1400 K in 9 ps and then to 100 K, and relaxed it. r²SCAN at 500 eV (PAW, Γ point, dipole correction) then relaxed it for up to 12 steps, towards 0.12 eV/Å. Atoms tagged 0 stayed where the potentials put them, and those tagged 2 moved as one body. The undoped stacks' and crystalline oxides' values were calculated beforehand in the DFT code, with the same PAW files. A threshold shift is the vacuum step of a blank, which is the same stack with a layer of HfO₂, less this stack's. The blank's layer has as many cations as this one. What HSE06 adds to the blank is taken from a blank with eight. No cell was tested for whether bonds still join the silica to the hafnia.", "check_against_measurements": "At this dose the method failed its check. With La, Al and Y, mean shifts from the blank were 0.37 V off, where predicting no shift gives 0.29, though the three came out in the measured order. From the stack with no layer, which wasn't the check's zero, they were 0.20 V off. The measured values were interpolated or scaled from other doses, and the other elements and quantities are unchecked at this one. No measured shift was compared for Po.", "limits": "There is no silicon channel, gate metal or fixed charge, and the layer was put at the interface by hand. The potentials have no explicit long-range electrostatics. PET-MAD's energies favour large dipoles more than r²SCAN's do, so it probably exaggerates differences between layers. The slab's free faces can set its gap. The melt's height is fixed by an assumed volume for each oxide, which the added thickness mostly repeats.", "note": "This is one small glass. Its step scatters from glass to glass by 0.6 to 1.2 V, depending on the layer, so only the mean of many is a prediction. A state's shares are as the DFT code divides it among the atoms, and another division would give other shares.", "zero_of_the_shifts": "The blank only adds HfO₂ to HfO₂, which should shift nothing, yet its vacuum step lies 0.41 ± 0.05 V from that of the stack with no layer, for an unknown cause. So the zero of these shifts is unsure by about that much, and those from the blank were mostly more negative than the measured ones.", "threshold_shift_of_all_cells_V": {"mean": -0.994, "standard_error": 0.062, "cells": 125, "mean_from_the_stack_with_no_layer": -0.578}, "r2SCAN": {"vacuum_step_hafnia_less_silica_eV": -1.722, "slab_gap_eV": 3.307, "highest_filled_state_shares": {"O": 0.92, "Si": 0.0, "Hf": 0.04, "Po": 0.04}, "lowest_empty_state_shares": {"O": 0.5, "Si": 0.01, "Hf": 0.02, "Po": 0.47}, "threshold_shift_V": -0.261, "largest_force_left_eV_per_angstrom": 0.593, "dopants": {"Po": {"effective_coordination_number": 4.35, "oxygen_bond_angstrom": 2.13, "share_of_its_oxygens_on_Si": 0.44, "share_of_its_oxygens_on_Hf": 0.47}}, "Si_O_Si_bridges": 38, "oxygens_on_one_Si": 20, "O_O_bonds": 0}, "structure_from_the_learned_potentials": {"cell_angstrom": [10.5, 10.5, 31.0], "elements": "O Si O O O O O O O O O O O Si Si Si O O Si Si O O O O Si Si O Si Si O Si O Si O O O O Si O Si Si O O O Si O O O O O Si O O O O O O O Si O Si O Si O O Si Si Si Si O O O Hf O O Hf Hf O O O O O O O O O O O O Hf O O O Hf O Hf O O O O O O Hf O Hf O O Hf Hf Hf O O Hf O O O Hf Hf O O O O Hf O Hf Hf O Hf O Hf O Hf O O Hf Hf O O O Hf O O O Hf Po O O O O O Po Po O O O O O Po Po O Po O O Po Po O O O Po O Po Po O O O O O O Po O", "tags": "011001110001000011001101111100011001001110000010100101100001111000110011111211222221112122211112112122211122112122221122112121221122211222111212111111111111111111111111111111111111", "positions_angstrom": [[9.02, 7.674, 6.076], [6.959, 8.06, 13.589], [3.483, 7.452, 10.591], [6.569, 7.898, 8.686], [5.704, 0.952, 7.728], [0.116, 7.982, 18.366], [9.015, 9.056, 20.165], [2.693, 1.62, 9.844], [7.184, 9.766, 6.138], [5.627, 4.313, 5.51], [6.888, 3.154, 7.394], [1.283, 2.72, 11.712], [9.786, 10.264, 6.036], [10.114, 6.482, 6.414], [3.222, 9.884, 6.356], [6.782, 3.162, 5.766], [6.711, 7.816, 15.175], [2.17, 4.744, 14.053], [4.653, 4.762, 6.776], [9.652, 3.538, 6.05], [5.71, 5.997, 10.423], [0.932, 6.894, 10.715], [3.261, 10.345, 7.908], [5.793, 2.67, 9.783], [5.782, 5.585, 11.984], [2.32, 6.61, 9.895], [8.463, 8.621, 13.433], [9.406, 3.054, 15.404], [9.175, 4.836, 8.672], [6.327, 1.685, 5.276], [5.993, 0.391, 6.204], [4.448, 10.05, 10.977], [7.448, 7.267, 16.558], [0.166, 2.249, 5.909], [3.303, 5.57, 6.351], [6.002, 0.509, 15.798], [5.41, 5.811, 7.741], [2.508, 6.942, 6.768], [6.175, 1.276, 12.008], [5.58, 2.67, 11.386], [7.77, 8.776, 9.42], [2.224, 7.022, 8.36], [3.272, 8.268, 6.276], [9.987, 6.098, 8.006], [8.67, 9.215, 6.566], [1.891, 0.118, 5.735], [8.622, 7.87, 10.423], [4.352, 3.371, 7.612], [7.041, 9.921, 10.348], [10.084, 5.055, 5.604], [0.534, 0.724, 6.438], [9.798, 4.303, 10.072], [1.067, 7.062, 6.056], [6.025, 9.213, 12.869], [6.272, 4.005, 12.037], [8.748, 9.251, 8.188], [8.274, 3.358, 5.194], [9.363, 3.619, 7.634], [5.638, 2.512, 8.201], [4.006, 2.764, 11.767], [5.95, 10.198, 11.523], [4.358, 5.593, 12.792], [0.702, 5.292, 14.65], [4.597, 10.316, 5.636], [0.81, 0.624, 8.068], [6.348, 6.304, 8.941], [2.661, 1.909, 11.452], [3.63, 5.479, 14.231], [2.168, 0.381, 8.958], [7.698, 5.417, 8.936], [6.756, 6.623, 12.794], [2.353, 4.955, 10.128], [4.962, 4.958, 17.284], [3.68, 0.781, 21.195], [10.028, 9.582, 16.135], [2.026, 0.776, 25.373], [2.128, 10.071, 21.68], [0.151, 3.612, 22.168], [3.775, 7.174, 25.804], [3.775, 9.981, 25.745], [7.274, 9.983, 25.753], [7.276, 1.925, 25.803], [3.775, 4.732, 25.75], [5.423, 3.739, 20.039], [2.538, 0.68, 12.517], [3.817, 8.876, 22.192], [9.015, 4.779, 23.797], [1.797, 6.165, 19.915], [9.024, 7.5, 23.989], [9.024, 0.778, 25.375], [5.524, 10.027, 23.792], [8.881, 1.543, 20.86], [10.353, 0.745, 18.764], [5.409, 10.131, 21.673], [1.94, 9.056, 14.529], [2.025, 6.026, 25.377], [1.938, 8.819, 20.175], [3.603, 3.763, 18.206], [9.014, 10.027, 23.791], [5.832, 9.113, 19.957], [7.273, 4.734, 25.758], [5.524, 4.778, 23.796], [5.526, 0.777, 25.377], [2.501, 1.47, 18.641], [5.557, 4.965, 21.659], [6.451, 1.246, 21.399], [3.775, 1.922, 25.803], [0.276, 3.363, 24.277], [0.156, 2.32, 19.996], [1.91, 4.847, 21.681], [2.023, 4.774, 23.795], [3.82, 9.175, 16.585], [3.777, 8.612, 24.274], [2.026, 2.248, 23.986], [5.525, 7.499, 23.992], [2.022, 10.023, 23.79], [0.24, 7.593, 20.376], [9.022, 4.958, 21.633], [0.273, 9.982, 25.743], [0.276, 7.174, 25.803], [0.59, 0.825, 21.489], [7.265, 6.25, 22.015], [0.276, 8.611, 24.273], [6.445, 6.245, 17.286], [7.275, 3.368, 24.28], [9.239, 10.305, 21.721], [7.277, 7.176, 25.806], [3.776, 3.363, 24.277], [0.245, 8.857, 22.144], [9.495, 9.652, 18.075], [0.277, 1.923, 25.802], [9.024, 6.028, 25.38], [5.528, 2.25, 23.991], [7.296, 3.72, 22.026], [7.294, 7.602, 20.548], [5.526, 6.027, 25.381], [9.025, 2.251, 23.989], [0.274, 4.732, 25.748], [3.688, 6.05, 21.588], [3.75, 2.509, 19.991], [3.847, 3.609, 22.129], [2.025, 7.497, 23.988], [9.266, 3.896, 19.875], [7.275, 8.617, 24.277], [3.608, 7.244, 19.838], [3.425, 6.977, 14.826], [0.603, 3.444, 18.204], [0.053, 1.981, 15.772], [1.793, 9.698, 10.017], [8.183, 2.247, 14.767], [9.776, 7.616, 12.182], [9.913, 5.266, 17.765], [7.72, 0.489, 18.424], [10.09, 4.139, 14.356], [0.255, 6.121, 21.857], [8.928, 6.492, 20.09], [4.531, 4.713, 15.346], [2.133, 2.628, 17.042], [0.367, 0.063, 14.642], [3.962, 2.011, 15.406], [5.95, 10.15, 17.935], [1.946, 3.291, 20.441], [5.302, 1.348, 18.982], [3.81, 0.006, 14.939], [0.773, 4.657, 11.416], [8.88, 6.567, 16.344], [3.597, 6.584, 17.705], [2.012, 0.577, 15.847], [2.277, 7.793, 16.307], [6.17, 3.328, 16.975], [6.088, 2.511, 15.169], [7.166, 2.319, 19.84], [8.884, 3.863, 16.718], [0.971, 5.406, 16.277], [0.385, 9.238, 12.336], [0.424, 6.682, 13.958], [7.282, 9.028, 22.124], [5.697, 6.392, 20.043], [2.698, 9.092, 11.718], [7.629, 8.552, 17.599]]}, "structure_after_r2SCAN": {"cell_angstrom": [10.5, 10.5, 31.0], "elements": "O Si O O O O O O O O O O O Si Si Si O O Si Si O O O O Si Si O Si Si O Si O Si O O O O Si O Si Si O O O Si O O O O O Si O O O O O O O Si O Si O Si O O Si Si Si Si O O O Hf O O Hf Hf O O O O O O O O O O O O Hf O O O Hf O Hf O O O O O O Hf O Hf O O Hf Hf Hf O O Hf O O O Hf Hf O O O O Hf O Hf Hf O Hf O Hf O Hf O O Hf Hf O O O Hf O O O Hf Po O O O O O Po Po O O O O O Po Po O Po O O Po Po O O O Po O Po Po O O O O O O Po O", "tags": "011001110001000011001101111100011001001110000010100101100001111000110011111211222221112122211112112122211122112122221122112121221122211222111212111111111111111111111111111111111111", "positions_angstrom": [[9.02, 7.674, 6.076], [6.975, 8.196, 13.449], [3.369, 7.419, 10.699], [6.569, 7.898, 8.686], [5.704, 0.952, 7.728], [0.191, 8.372, 17.958], [9.064, 9.41, 19.754], [2.657, 1.649, 9.832], [7.184, 9.766, 6.138], [5.627, 4.313, 5.51], [6.888, 3.154, 7.394], [1.286, 2.809, 11.739], [9.786, 10.264, 6.036], [10.114, 6.482, 6.414], [3.222, 9.884, 6.356], [6.782, 3.162, 5.766], [6.681, 8.053, 15.039], [2.402, 4.975, 14.121], [4.653, 4.762, 6.776], [9.652, 3.538, 6.05], [5.705, 6.046, 10.421], [0.802, 6.896, 10.628], [3.261, 10.345, 7.908], [5.818, 2.702, 9.773], [5.884, 5.651, 11.968], [2.238, 6.625, 9.893], [8.441, 8.832, 13.288], [9.414, 3.476, 14.983], [9.175, 4.836, 8.672], [6.327, 1.685, 5.276], [5.993, 0.391, 6.204], [4.404, 10.107, 10.867], [7.608, 7.56, 16.314], [0.166, 2.249, 5.909], [3.303, 5.57, 6.351], [6.112, 1.002, 15.562], [5.41, 5.811, 7.741], [2.508, 6.942, 6.768], [6.113, 1.315, 11.98], [5.588, 2.736, 11.361], [7.751, 8.803, 9.398], [2.224, 7.022, 8.36], [3.272, 8.268, 6.276], [9.987, 6.098, 8.006], [8.67, 9.215, 6.566], [1.891, 0.118, 5.735], [8.579, 7.92, 10.437], [4.352, 3.371, 7.612], [7.023, 9.99, 10.275], [10.084, 5.055, 5.604], [0.534, 0.724, 6.438], [9.769, 4.294, 10.086], [1.067, 7.062, 6.056], [5.945, 9.239, 12.723], [6.32, 4.053, 12.008], [8.748, 9.251, 8.188], [8.274, 3.358, 5.194], [9.363, 3.619, 7.634], [5.638, 2.512, 8.201], [4.009, 2.874, 11.718], [5.903, 10.263, 11.413], [4.521, 5.708, 12.836], [0.938, 5.649, 14.492], [4.597, 10.316, 5.636], [0.81, 0.624, 8.068], [6.348, 6.304, 8.941], [2.66, 2.021, 11.415], [3.84, 5.764, 14.298], [2.168, 0.381, 8.958], [7.698, 5.417, 8.936], [6.9, 6.697, 12.731], [2.303, 4.977, 10.14], [5.206, 5.365, 17.565], [3.688, 1.137, 20.788], [9.989, 10.028, 15.747], [2.058, 1.148, 24.932], [2.138, 10.472, 21.263], [0.153, 3.987, 21.696], [3.807, 7.547, 25.364], [3.807, 10.354, 25.305], [7.306, 10.356, 25.313], [7.309, 2.297, 25.363], [3.808, 5.104, 25.31], [5.488, 4.186, 19.503], [2.572, 0.803, 12.502], [3.839, 9.232, 21.731], [9.048, 5.151, 23.356], [1.879, 6.583, 19.544], [9.056, 7.872, 23.549], [9.057, 1.15, 24.935], [5.556, 10.399, 23.351], [8.851, 1.89, 20.469], [10.422, 1.126, 18.421], [5.447, 10.52, 21.257], [2.043, 9.424, 14.362], [2.058, 6.399, 24.937], [1.968, 9.244, 19.729], [3.568, 4.203, 17.901], [9.046, 10.4, 23.351], [5.797, 9.437, 19.557], [7.305, 5.107, 25.318], [5.556, 5.151, 23.356], [5.559, 1.149, 24.936], [2.578, 1.845, 18.231], [5.597, 5.326, 21.236], [6.357, 1.686, 20.926], [3.807, 2.295, 25.363], [0.308, 3.735, 23.837], [0.162, 2.727, 19.66], [1.947, 5.24, 21.246], [2.055, 5.146, 23.354], [3.853, 9.692, 16.368], [3.809, 8.984, 23.834], [2.058, 2.62, 23.545], [5.558, 7.872, 23.551], [2.055, 10.395, 23.35], [0.295, 7.969, 19.963], [9.02, 5.344, 21.208], [0.305, 10.354, 25.302], [0.308, 7.547, 25.363], [0.597, 1.213, 21.114], [7.266, 6.672, 21.513], [0.308, 8.984, 23.833], [6.858, 6.404, 17.125], [7.308, 3.74, 23.84], [9.271, 10.66, 21.309], [7.309, 7.548, 25.365], [3.808, 3.736, 23.836], [0.292, 9.225, 21.708], [9.554, 10.055, 17.698], [0.309, 2.295, 25.362], [9.056, 6.401, 24.94], [5.56, 2.622, 23.551], [7.306, 4.115, 21.612], [7.337, 8.0, 20.028], [5.559, 6.4, 24.941], [9.058, 2.624, 23.549], [0.306, 5.105, 25.308], [3.756, 6.426, 21.254], [3.822, 2.848, 19.607], [3.953, 3.946, 21.649], [2.058, 7.869, 23.547], [9.175, 4.24, 19.464], [7.307, 8.989, 23.837], [3.665, 7.737, 19.595], [3.575, 7.33, 14.648], [0.597, 3.842, 17.886], [-0.026, 2.318, 15.318], [1.794, 9.691, 9.992], [8.122, 2.901, 14.25], [9.792, 7.748, 12.141], [9.874, 5.63, 17.42], [7.775, 0.85, 18.05], [10.259, 4.595, 14.079], [0.274, 6.491, 21.437], [8.983, 6.854, 19.638], [4.745, 5.139, 15.472], [2.187, 3.108, 16.748], [0.437, 0.447, 14.297], [4.025, 2.456, 15.202], [5.995, 10.523, 17.5], [1.995, 3.626, 20.081], [5.304, 1.656, 18.554], [3.806, 0.475, 14.66], [0.723, 4.722, 11.395], [9.055, 6.986, 15.915], [3.843, 7.071, 17.51], [2.025, 1.068, 15.476], [2.442, 8.19, 16.099], [6.319, 3.663, 16.997], [6.116, 3.07, 15.112], [7.232, 2.645, 19.36], [8.914, 4.25, 16.325], [1.052, 5.838, 16.113], [0.386, 9.38, 12.176], [0.819, 6.992, 13.674], [7.324, 9.424, 21.653], [5.697, 6.689, 19.5], [2.695, 9.137, 11.688], [7.727, 8.813, 17.394]]}, "run_times": ["melt and quench of 2 cells with the learned potential PET-MAD, 64 runs (180 atoms): 2,282 to 5,614 s each on 4 vCPUs (AMD EPYC, Intel Xeon).", "r²SCAN relaxation, 125 runs (180 atoms): 620 to 2,383 s each on 16 vCPUs (AMD EPYC, Intel Xeon).", "HSE06 single point, 4 runs (180 atoms): 995 to 1,113 s each on 16 vCPUs (AMD EPYC)."]}